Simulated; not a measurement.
{"formula": "K2ReBr4F2", "space_group": "C2/m", "property": "Bader charges", "method": {"name": "r²SCAN+rVV10, with Bader's analysis of the density", "program": "our DFT code", "known_error": "In our tests on over 100 crystals, our DFT code's and VASP's mean charges of an element differed by 0.01 e in the median, and by about 0.3 e at most, in perchlorates, where our DFT code's match a calculation with all the electrons."}, "notes": ["A Bader charge is not an oxidation state: in a salt it's usually smaller, and in an alloy it also counts how the atoms share the space.", "Our own script averages the atoms' charges, and gives any maximum of the density on a bond between two like atoms of a non-metal or metalloid to those atoms.", "The values leave out spin–orbit coupling.", "The remaining notes are on the crystal's structure and ground state.", "Without a U, the gap in r²SCAN+rVV10 of a compound with moments on an open d shell can be several times too narrow.", "With spin–orbit coupling a gap in r²SCAN+rVV10 is usually too narrow, so it needn't be nearer the real one than the gap without.", "The magnetic orders were compared without spin–orbit coupling, which is strong on Re, and can change which is lowest.", "r²SCAN+rVV10 can choose the wrong magnetic order, or give one to a crystal that really has none."], "values": {"mean_charges_e": {"K": 0.87, "Re": 1.85, "Br": -0.54, "F": -0.72}, "mean_basin_volumes_Å3": {"K": 21.2, "Re": 13.8, "Br": 35.7, "F": 17.2}}, "structure": {"cell": {"a": 11.483, "b": 7.237, "c": 7.136, "beta": 127.9}, "sites": [["K", "4i", 0.2517, 0, 0.8116], ["Re", "2a", 0, 0, 0], ["Br", "8j", 0.037, 0.2459, 0.2817], ["F", "4i", 0.2098, 0, 0.1425]], "relaxed_in": "r²SCAN+rVV10", "starting_structure": "a calculated one from the Alexandria database"}, "ground_state": {"method": "r²SCAN+rVV10", "program": "our DFT code", "energy_above_hull_meV_per_atom": 33, "magnetic_order": "antiferromagnetic"}, "run_times": {"this_property": ["Our DFT code, r²SCAN+rVV10 single point with Bader charges (18 atoms, 96 k-points, spin-polarised): 55 s on 16 vCPUs (Intel Xeon)."]}}